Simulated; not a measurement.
{"formula": "Sr6Rh5O15", "space_group": "R32", "property": "a calculation that gave no result", "of": {"calculation": "a slab", "settings": {"faces": 3, "most_electrons": 3000, "hybrid_electrons": 1200, "states": true, "thickness": 12, "hybrid": true}, "face": "(0 2 -2 1)", "cut": "1 of 2"}, "method": {"name": "a slab, for the crystal as relaxed in r²SCAN", "program": "dft"}, "notes": ["The remaining notes are on the crystal's structure and ground state.", "r²SCAN can choose the wrong magnetic order, or give one to a crystal that really has none."], "caution": "The crystal's structure or ground state is in some doubt; see the notes after the results.", "structure": {"cell": {"a": 9.666, "c": 13.062}, "sites": [["Sr", "9d", 0.6443, 0, 0], ["Sr", "9e", 0.3187, 0, 0.5], ["Rh", "3a", 0, 0, 0], ["Rh", "6c", 0, 0, 0.2083], ["Rh", "6c", 0, 0, 0.4029], ["O", "9e", 0.8361, 0, 0.5], ["O", "18f", 0.0177, 0.1744, 0.6917], ["O", "18f", 0.043, 0.872, 0.1073]], "relaxed_in": "r²SCAN", "starting_structure": "a calculated one from the Materials Project"}, "ground_state": {"method": "r²SCAN", "program": "dft", "energy_above_hull_meV_per_atom": 0, "magnetic_order": "antiferromagnetic"}, "notes_on_the_results": {"notes": ["The slab of (0 2 -2 1) gave no values. A run needed more time or memory than it was given.", "The remaining notes are on the crystal's structure and ground state.", "In its magnetic order, a distortion shifts atoms by up to 0.04 Å, which is averaged out in the structure that is given.", "Without a U, the gap in r²SCAN of a compound with moments on an open d shell can be several times too narrow.", "The ground state leaves out spin–orbit coupling, which is strong on Rh, and can change or remove the moments, and with them the order and any gap."]}, "run_times": {"this_calculation": ["The learned potential PET-OMat, first guess at the structure, which DFT may not use (52 atoms): 10 s on 4 vCPUs (Intel Xeon).", "The learned potential PET-OMat, screening and relaxations of candidate slabs, 7 runs: from 8 s (at most 96 atoms) to 5.2 min (at most 200 atoms, 8 faces) on 16 vCPUs, summing to 14 min.", "r²SCAN single point, 20 runs (spin-polarised): from 54 s (52 atoms, 9 k-points, cell with vacuum) to 32 min (104 atoms, 32 k-points, cell with vacuum) on 16 vCPUs (Intel Xeon), summing to 2.8 h.", "r²SCAN single point (52 atoms, 48 k-points, spin-polarised): 2.6 min on 4 vCPUs (Intel Xeon 6975P-C).", "r²SCAN single point, 5 runs (spin-polarised, cell with vacuum): from 11 min to 27 min (both of those: 156 atoms, 32 k-points) on 32 vCPUs, summing to 96 min.", "r²SCAN relaxation in a fixed cell, 7 runs (spin-polarised, cell with vacuum): from 4.2 min (52 atoms, 16 k-points, 8 steps) to 33 min (104 atoms, 18 k-points, 6 steps) on 16 vCPUs (Intel Xeon), summing to 1.7 h.", "r²SCAN relaxation in a fixed cell, 2 runs (18 k-points, spin-polarised, cell with vacuum): 24 min (104 atoms, 13 steps) and 43 min (156 atoms, 12 steps) on 32 vCPUs (Intel Xeon).", "r²SCAN single point with band energies, 4 runs (spin-polarised): from 20 s (52 atoms, 16 k-points, bands at 1 k-point) to 11 min (104 atoms, 16 k-points, bands at 20 k-points, cell with vacuum) on 16 vCPUs (Intel Xeon), summing to 23 min.", "r²SCAN single point with band energies (156 atoms, 32 k-points, bands at 17 k-points, spin-polarised, cell with vacuum): 31 min on 32 vCPUs (AMD EPYC).", "HSE06 single point with band energies (52 atoms, 8 k-points, bands at 1 k-point, spin-polarised): 97 s on 32 vCPUs (AMD EPYC).", "HSE06 single point, 2 runs (52 atoms, 9 k-points, spin-polarised, cell with vacuum): 6.6 to 6.7 min each on 16 vCPUs (Intel Xeon).", "HSE06 single point (104 atoms, 6 k-points, spin-polarised, cell with vacuum): 13 min on 32 vCPUs (AMD EPYC).", "r²SCAN single point, out of memory, 2 runs (260 atoms, 24 k-points, spin-polarised, cell with vacuum): 16 to 19 s each on 16 vCPUs (Intel Xeon).", "Together these used 197 vCPU-hours."]}}